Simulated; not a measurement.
{"material": "amorphous MgSrO₂ on GaN", "family": "amorphous insulators on GaN and silicon carbide", "design": {"channel": "GaN", "host": "Sr", "guest": "Mg", "share": 0.5, "nitrogen": 0}, "what": "one periodic stack of amorphous MgSrO₂ and GaN(0001), with two interfaces", "formula": "Ga120Mg30Sr30H18N120O69", "method": "Quenched from the melt with the learned potential PET-MAD, and partly relaxed in r²SCAN with the channel's inner planes held. The barriers use this stack's line-up, HSE06 edges for the channel, and dielectric-dependent PBE0 edges for the vibrating glass. The channel is two mirrored halves, whose backs are capped with hydrogen and face each other across a gap.", "check_against_measurements": {"summary": "Barriers for holes were compared with 18 photoemission values from three groups, mostly of simple oxides on GaN. A change of insulator within one group's values was 0.63 eV off, against 1.03 eV for predicting no change, but among the metal oxides alone it was hardly better than predicting no change. Barriers for electrons failed the same check (1.6 eV off, no better than no change), and oxynitrides, the interface's own dipole and the other properties are unchecked.", "properties": {"barrier for holes": {"bar": "missed, with an error in a change of 0.63 eV, where 0.5 was allowed and predicting no change gives 1.03", "least_change_taken_as_resolved": "0.65 eV"}}, "failed": {"barrier for electrons": "an error in a change of 1.63 eV, against a bar of 0.50 and 1.60 for predicting no change"}}, "known_limit": "Against 12 measured cases on GaN and SiC, ten of this method's conduction edges were within about 0.8 eV, as often high as low. MgO's was about 3 eV too low, and that of an oxide of Al and Ti 1.5 eV too high. So a change in the barrier for electrons between insulators was no better than predicting none.", "caveats": ["By our own rule, a cell is partly crystallised if its cations' strongest Bragg peak is over half a perfect crystal's. Glassy ones have 0.15 to 0.4 of it, and some lie between.", "The hybrid's gaps of these glasses can miss those of real films by about 2 eV either way. Silica's is 9.9 eV against a measured 8.9 (Afanas'ev and Stesmans, 2000), and MgO's barriers on GaN are 2.3 eV for holes and 0.1 for electrons, against a measured 1.2 and 2.8 (Supardan and colleagues, 2019)."], "against_photoemission": "This very pair wasn't compared. In the check's MgO on GaN, the insulator's conduction edge over the channel's valence edge is 2.91 eV below one group's measured value, and the barrier for holes is 1.12 eV above one group's measured value. This design may miss by another amount.", "quench_ps": 13.8, "partly_crystallised": false, "strongest_bragg_peak_of_the_cations": 0.143, "barriers_ev": {"electrons": 1.571, "holes": 0.196}, "r2scan_gap_at_one_k_point_ev": 1.333, "largest_force_left_ev_angstrom": 0.738, "structure_from_learned_potential": {"lattice_angstrom": [[9.567, 5.524, 0.0], [-9.567, 5.524, 0.0], [0.0, 0.0, 50.301]], "sites_fractional": [["Ga", 0.9962, 0.496, 0.5584], ["Ga", 0.1565, 0.8303, 0.5596], ["Ga", 0.9953, 0.9991, 0.5505], ["Ga", 0.1644, 0.3315, 0.5603], ["Ga", 0.3348, 0.667, 0.5619], ["Ga", 0.3353, 0.1727, 0.559], ["Ga", 0.5115, 0.496, 0.5554], ["Ga", 0.6637, 0.8329, 0.5578], ["Ga", 0.4923, 0.0011, 0.5588], ["Ga", 0.6673, 0.3489, 0.5547], ["Ga", 0.8206, 0.6547, 0.5506], ["Ga", 0.8308, 0.1698, 0.5602], ["N", 0.1667, 0.6659, 0.547], ["N", 0.3238, 0.9988, 0.5461], ["N", 0.1649, 0.1655, 0.5455], ["N", 0.3384, 0.4992, 0.5478], ["N", 0.4973, 0.8349, 0.5461], ["N", 0.4939, 0.3267, 0.5418], ["N", 0.6627, 0.6698, 0.5424], ["N", 0.8297, 0.0039, 0.5451], ["N", 0.6647, 0.1732, 0.5471], ["N", 0.8393, 0.5009, 0.5418], ["N", 0.9896, 0.8282, 0.544], ["N", 0.9984, 0.3303, 0.5454], ["Ga", 0.1672, 0.6664, 0.5075], ["Ga", 0.3323, 0.0002, 0.507], ["Ga", 0.1694, 0.1695, 0.5059], ["Ga", 0.3336, 0.5005, 0.5074], ["Ga", 0.4983, 0.8328, 0.507], ["Ga", 0.4988, 0.3321, 0.5043], ["Ga", 0.6648, 0.6673, 0.5043], ["Ga", 0.8308, 0.0008, 0.5056], ["Ga", 0.6664, 0.1669, 0.5069], ["Ga", 0.8349, 0.4987, 0.5039], ["Ga", 0.0008, 0.8326, 0.5046], ["Ga", 0.9997, 0.3326, 0.5068], ["N", 0.0, 0.5, 0.4934], ["N", 0.1667, 0.8333, 0.4934], ["N", 0.0, 0.0, 0.4934], ["N", 0.1667, 0.3333, 0.4934], ["N", 0.3333, 0.6667, 0.4934], ["N", 0.3333, 0.1667, 0.4934], ["N", 0.5, 0.5, 0.4934], ["N", 0.6667, 0.8333, 0.4934], ["N", 0.5, 0.0, 0.4934], ["N", 0.6667, 0.3333, 0.4934], ["N", 0.8333, 0.6667, 0.4934], ["N", 0.8333, 0.1667, 0.4934], ["Ga", 0.0, 0.5, 0.4545], ["Ga", 0.1667, 0.8333, 0.4545], ["Ga", 0.0, 0.0, 0.4545], ["Ga", 0.1667, 0.3333, 0.4545], ["Ga", 0.3333, 0.6667, 0.4545], ["Ga", 0.3333, 0.1667, 0.4545], ["Ga", 0.5, 0.5, 0.4545], ["Ga", 0.6667, 0.8333, 0.4545], ["Ga", 0.5, 0.0, 0.4545], ["Ga", 0.6667, 0.3333, 0.4545], ["Ga", 0.8333, 0.6667, 0.4545], ["Ga", 0.8333, 0.1667, 0.4545], ["N", 0.1667, 0.6667, 0.4418], ["N", 0.3333, 1.0, 0.4418], ["N", 0.1667, 0.1667, 0.4418], ["N", 0.3333, 0.5, 0.4418], ["N", 0.5, 0.8333, 0.4418], ["N", 0.5, 0.3333, 0.4418], ["N", 0.6667, 0.6667, 0.4418], ["N", 0.8333, 1.0, 0.4418], ["N", 0.6667, 0.1667, 0.4418], ["N", 0.8333, 0.5, 0.4418], ["N", 0.0, 0.8333, 0.4418], ["N", 1.0, 0.3333, 0.4418], ["Ga", 0.1667, 0.6667, 0.4029], ["Ga", 0.3333, 1.0, 0.4029], ["Ga", 0.1667, 0.1667, 0.4029], ["Ga", 0.3333, 0.5, 0.4029], ["Ga", 0.5, 0.8333, 0.4029], ["Ga", 0.5, 0.3333, 0.4029], ["Ga", 0.6667, 0.6667, 0.4029], ["Ga", 0.8333, 1.0, 0.4029], ["Ga", 0.6667, 0.1667, 0.4029], ["Ga", 0.8333, 0.5, 0.4029], ["Ga", 0.0, 0.8333, 0.4029], ["Ga", 1.0, 0.3333, 0.4029], ["N", 0.0, 0.5, 0.3902], ["N", 0.1667, 0.8333, 0.3902], ["N", 0.0, 0.0, 0.3902], ["N", 0.1667, 0.3333, 0.3902], ["N", 0.3333, 0.6667, 0.3902], ["N", 0.3333, 0.1667, 0.3902], ["N", 0.5, 0.5, 0.3902], ["N", 0.6667, 0.8333, 0.3902], ["N", 0.5, 0.0, 0.3902], ["N", 0.6667, 0.3333, 0.3902], ["N", 0.8333, 0.6667, 0.3902], ["N", 0.8333, 0.1667, 0.3902], ["Ga", 0.0, 0.5, 0.3513], ["Ga", 0.1667, 0.8333, 0.3513], ["Ga", 0.0, 0.0, 0.3513], ["Ga", 0.1667, 0.3333, 0.3513], ["Ga", 0.3333, 0.6667, 0.3513], ["Ga", 0.3333, 0.1667, 0.3513], ["Ga", 0.5, 0.5, 0.3513], ["Ga", 0.6667, 0.8333, 0.3513], ["Ga", 0.5, 0.0, 0.3513], ["Ga", 0.6667, 0.3333, 0.3513], ["Ga", 0.8333, 0.6667, 0.3513], ["Ga", 0.8333, 0.1667, 0.3513], ["N", 0.1667, 0.6667, 0.3385], ["N", 0.3333, 1.0, 0.3385], ["N", 0.1667, 0.1667, 0.3385], ["N", 0.3333, 0.5, 0.3385], ["N", 0.5, 0.8333, 0.3385], ["N", 0.5, 0.3333, 0.3385], ["N", 0.6667, 0.6667, 0.3385], ["N", 0.8333, 1.0, 0.3385], ["N", 0.6667, 0.1667, 0.3385], ["N", 0.8333, 0.5, 0.3385], ["N", 0.0, 0.8333, 0.3385], ["N", 1.0, 0.3333, 0.3385], ["H", 0.3333, 1.0, 0.3183], ["H", 0.1667, 0.1667, 0.3183], ["H", 0.3333, 0.5, 0.3183], ["H", 0.5, 0.8333, 0.3183], ["H", 0.6667, 0.6667, 0.3183], ["H", 0.6667, 0.1667, 0.3183], ["H", 0.8333, 0.5, 0.3183], ["H", 0.0, 0.8333, 0.3183], ["H", 1.0, 0.3333, 0.3183], ["Ga", 0.9968, 0.4961, 0.9982], ["Ga", 0.1648, 0.83, 0.0074], ["Ga", 0.0006, 0.0008, 0.9969], ["Ga", 0.1622, 0.33, 0.9989], ["Ga", 0.3385, 0.6666, 0.9999], ["Ga", 0.3313, 0.164, 0.9989], ["Ga", 0.5016, 0.5004, 0.0108], ["Ga", 0.6695, 0.831, 0.9986], ["Ga", 0.5013, 0.0, 0.9987], ["Ga", 0.6665, 0.3357, 0.9991], ["Ga", 0.8344, 0.6621, 0.9995], ["Ga", 0.8271, 0.162, 0.9974], ["N", 0.1672, 0.6634, 0.0128], ["N", 0.3335, 0.9988, 0.0126], ["N", 0.1656, 0.1646, 0.0117], ["N", 0.3307, 0.4964, 0.0138], ["N", 0.5036, 0.8346, 0.0123], ["N", 0.4962, 0.3291, 0.0137], ["N", 0.6702, 0.6671, 0.0138], ["N", 0.8355, 0.9988, 0.0119], ["N", 0.664, 0.1674, 0.0123], ["N", 0.8338, 0.4979, 0.013], ["N", 0.9992, 0.8342, 0.0127], ["N", 0.9958, 0.3292, 0.0119], ["Ga", 0.1661, 0.6637, 0.0521], ["Ga", 0.3357, 0.0017, 0.0521], ["Ga", 0.1659, 0.1661, 0.0508], ["Ga", 0.3297, 0.4991, 0.0528], ["Ga", 0.5013, 0.8342, 0.0511], ["Ga", 0.5, 0.3297, 0.0528], ["Ga", 0.6704, 0.6705, 0.0528], ["Ga", 0.8343, 0.001, 0.0506], ["Ga", 0.6675, 0.1668, 0.0509], ["Ga", 0.8337, 0.4994, 0.0513], ["Ga", 0.9982, 0.8343, 0.052], ["Ga", 0.9984, 0.332, 0.0507], ["N", 0.0, 0.5, 0.0644], ["N", 0.1667, 0.8333, 0.0644], ["N", 0.0, 0.0, 0.0644], ["N", 0.1667, 0.3333, 0.0644], ["N", 0.3333, 0.6667, 0.0644], ["N", 0.3333, 0.1667, 0.0644], ["N", 0.5, 0.5, 0.0644], ["N", 0.6667, 0.8333, 0.0644], ["N", 0.5, 0.0, 0.0644], ["N", 0.6667, 0.3333, 0.0644], ["N", 0.8333, 0.6667, 0.0644], ["N", 0.8333, 0.1667, 0.0644], ["Ga", 0.0, 0.5, 0.1033], ["Ga", 0.1667, 0.8333, 0.1033], ["Ga", 0.0, 0.0, 0.1033], ["Ga", 0.1667, 0.3333, 0.1033], ["Ga", 0.3333, 0.6667, 0.1033], ["Ga", 0.3333, 0.1667, 0.1033], ["Ga", 0.5, 0.5, 0.1033], ["Ga", 0.6667, 0.8333, 0.1033], ["Ga", 0.5, 0.0, 0.1033], ["Ga", 0.6667, 0.3333, 0.1033], ["Ga", 0.8333, 0.6667, 0.1033], ["Ga", 0.8333, 0.1667, 0.1033], ["N", 0.1667, 0.6667, 0.116], ["N", 0.3333, 1.0, 0.116], ["N", 0.1667, 0.1667, 0.116], ["N", 0.3333, 0.5, 0.116], ["N", 0.5, 0.8333, 0.116], ["N", 0.5, 0.3333, 0.116], ["N", 0.6667, 0.6667, 0.116], ["N", 0.8333, 1.0, 0.116], ["N", 0.6667, 0.1667, 0.116], ["N", 0.8333, 0.5, 0.116], ["N", 0.0, 0.8333, 0.116], ["N", 1.0, 0.3333, 0.116], ["Ga", 0.1667, 0.6667, 0.1549], ["Ga", 0.3333, 1.0, 0.1549], ["Ga", 0.1667, 0.1667, 0.1549], ["Ga", 0.3333, 0.5, 0.1549], ["Ga", 0.5, 0.8333, 0.1549], ["Ga", 0.5, 0.3333, 0.1549], ["Ga", 0.6667, 0.6667, 0.1549], ["Ga", 0.8333, 1.0, 0.1549], ["Ga", 0.6667, 0.1667, 0.1549], ["Ga", 0.8333, 0.5, 0.1549], ["Ga", 0.0, 0.8333, 0.1549], ["Ga", 1.0, 0.3333, 0.1549], ["N", 0.0, 0.5, 0.1676], ["N", 0.1667, 0.8333, 0.1676], ["N", 0.0, 0.0, 0.1676], ["N", 0.1667, 0.3333, 0.1676], ["N", 0.3333, 0.6667, 0.1676], ["N", 0.3333, 0.1667, 0.1676], ["N", 0.5, 0.5, 0.1676], ["N", 0.6667, 0.8333, 0.1676], ["N", 0.5, 0.0, 0.1676], ["N", 0.6667, 0.3333, 0.1676], ["N", 0.8333, 0.6667, 0.1676], ["N", 0.8333, 0.1667, 0.1676], ["Ga", 0.0, 0.5, 0.2065], ["Ga", 0.1667, 0.8333, 0.2065], ["Ga", 0.0, 0.0, 0.2065], ["Ga", 0.1667, 0.3333, 0.2065], ["Ga", 0.3333, 0.6667, 0.2065], ["Ga", 0.3333, 0.1667, 0.2065], ["Ga", 0.5, 0.5, 0.2065], ["Ga", 0.6667, 0.8333, 0.2065], ["Ga", 0.5, 0.0, 0.2065], ["Ga", 0.6667, 0.3333, 0.2065], ["Ga", 0.8333, 0.6667, 0.2065], ["Ga", 0.8333, 0.1667, 0.2065], ["N", 0.1667, 0.6667, 0.2193], ["N", 0.3333, 1.0, 0.2193], ["N", 0.1667, 0.1667, 0.2193], ["N", 0.3333, 0.5, 0.2193], ["N", 0.5, 0.8333, 0.2193], ["N", 0.5, 0.3333, 0.2193], ["N", 0.6667, 0.6667, 0.2193], ["N", 0.8333, 1.0, 0.2193], ["N", 0.6667, 0.1667, 0.2193], ["N", 0.8333, 0.5, 0.2193], ["N", 0.0, 0.8333, 0.2193], ["N", 1.0, 0.3333, 0.2193], ["H", 0.3333, 1.0, 0.2395], ["H", 0.1667, 0.1667, 0.2395], ["H", 0.3333, 0.5, 0.2395], ["H", 0.5, 0.8333, 0.2395], ["H", 0.6667, 0.6667, 0.2395], ["H", 0.6667, 0.1667, 0.2395], ["H", 0.8333, 0.5, 0.2395], ["H", 0.0, 0.8333, 0.2395], ["H", 1.0, 0.3333, 0.2395], ["O", 0.4362, 0.8659, 0.756], ["O", 0.5707, 0.7024, 0.7893], ["Mg", 0.4487, 0.849, 0.6184], ["Sr", 0.4251, 0.4204, 0.7267], ["Mg", 0.1699, 0.5073, 0.9484], ["Mg", 0.6612, 0.9454, 0.8807], ["O", 0.6411, 0.764, 0.8647], ["O", 0.5545, 0.8618, 0.9138], ["O", 0.0535, 0.4244, 0.6455], ["O", 0.4784, 0.004, 0.5947], ["Mg", 0.642, 0.292, 0.7135], ["Mg", 0.9712, 0.8286, 0.7698], ["O", 0.2167, 0.5886, 0.7857], ["Mg", 0.7818, 0.6952, 0.8738], ["Sr", 0.3166, 0.4691, 0.6271], ["O", 0.2003, 0.5587, 0.9113], ["Mg", 0.5631, 0.4054, 0.8905], ["Sr", 0.7787, 0.8423, 0.8184], ["O", 0.2633, 0.8352, 0.8345], ["Mg", 0.91, 0.6457, 0.8274], ["Sr", 0.4526, 0.1029, 0.7556], ["Sr", 0.2692, 0.0188, 0.6204], ["Sr", 0.6198, 0.6675, 0.6753], ["O", 0.4601, 0.346, 0.8562], ["O", 0.2841, 0.3466, 0.8105], ["Sr", 0.7405, 0.8701, 0.7426], ["O", 0.7442, 0.501, 0.8725], ["O", 0.6977, 0.2511, 0.7472], ["O", 0.7887, 0.6807, 0.7547], ["Mg", 0.6422, 0.4088, 0.8385], ["Mg", 0.5506, 0.3681, 0.61], ["Sr", 0.1778, 0.507, 0.6911], ["O", 0.5422, 0.008, 0.8642], ["Sr", 0.7441, 0.2496, 0.8717], ["O", 0.9848, 0.6909, 0.6603], ["Sr", 0.8131, 0.0391, 0.6829], ["Sr", 0.4647, 0.5601, 0.8313], ["Mg", 0.8752, 0.2701, 0.7352], ["Sr", 0.4863, 0.019, 0.8195], ["Sr", 0.5009, 0.9967, 0.6788], ["O", 0.1043, 0.8278, 0.5939], ["Mg", 0.1876, 0.0551, 0.9384], ["O", 0.2032, 0.2623, 0.7501], ["Mg", 0.4243, 0.7726, 0.7211], ["O", 0.3402, 0.6488, 0.9647], ["O", 0.9134, 0.1133, 0.7268], ["Sr", 0.089, 0.3746, 0.8193], ["O", 0.7337, 0.2157, 0.6899], ["O", 0.0099, 0.9953, 0.9599], ["O", 0.6643, 0.2562, 0.8261], ["O", 0.5699, 0.2536, 0.9092], ["O", 0.0284, 0.4717, 0.7287], ["Sr", 0.3243, 0.8057, 0.9345], ["O", 0.6664, 0.4644, 0.6942], ["Sr", 0.8849, 0.6537, 0.7152], ["Sr", 0.262, 0.4053, 0.8879], ["Mg", 0.7678, 0.9677, 0.6174], ["O", 0.691, 0.8167, 0.5924], ["Sr", 0.7876, 0.6912, 0.6141], ["O", 0.006, 0.5024, 0.9623], ["Sr", 0.306, 0.7358, 0.8727], ["O", 0.0862, 0.8668, 0.7382], ["Mg", 0.3173, 0.2206, 0.831], ["O", 0.1731, 0.9968, 0.6676], ["O", 0.6437, 0.3527, 0.964], ["O", 0.3717, 0.2333, 0.5936], ["O", 0.8423, 0.6687, 0.9642], ["O", 0.9281, 0.804, 0.8476], ["Mg", 0.6407, 0.1312, 0.616], ["O", 0.4327, 0.1792, 0.7103], ["O", 0.9174, 0.9668, 0.7797], ["Mg", 0.1525, 0.6706, 0.8128], ["O", 0.4961, 0.5142, 0.9088], ["O", 0.7151, 0.5666, 0.8142], ["O", 0.19, 0.0667, 0.8509], ["O", 0.2221, 0.9315, 0.9159], ["Mg", 0.6384, 0.5682, 0.7791], ["Sr", 0.1325, 0.0612, 0.7143], ["Sr", 0.1735, 0.7213, 0.749], ["O", 0.3621, 0.4559, 0.6779], ["Sr", 0.3658, 0.0823, 0.8824], ["O", 0.9457, 0.464, 0.5931], ["O", 0.8553, 0.1101, 0.8855], ["O", 0.7975, 0.1343, 0.9618], ["Sr", 0.9822, 0.1836, 0.933], ["O", 0.143, 0.3223, 0.5957], ["Sr", 0.4125, 0.4092, 0.9499], ["Mg", 0.6034, 0.7162, 0.9078], ["O", 0.8165, 0.1516, 0.5977], ["O", 0.8094, 0.7798, 0.9093], ["Sr", 0.4544, 0.3023, 0.6687], ["Sr", 0.8034, 0.381, 0.7882], ["Sr", 0.1133, 0.649, 0.6212], ["O", 0.6249, 0.9775, 0.6385], ["Mg", 0.1574, 0.9285, 0.8233], ["O", 0.8603, 0.8413, 0.6968], ["Mg", 0.1852, 0.8215, 0.6732], ["Mg", 0.9692, 0.8651, 0.6647], ["Sr", 0.8312, 0.5044, 0.9352], ["O", 0.3458, 0.1677, 0.9624], ["O", 0.4958, 0.0012, 0.9619], ["O", 0.0488, 0.7661, 0.7975], ["Sr", 0.8203, 0.4117, 0.6611], ["O", 0.6605, 0.4883, 0.5797], ["O", 0.8499, 0.893, 0.641], ["O", 0.9742, 0.5121, 0.8245], ["O", 0.6803, 0.8219, 0.9627], ["Mg", 0.4089, 0.6893, 0.7728], ["O", 0.5631, 0.516, 0.6331], ["O", 0.2632, 0.5399, 0.8499], ["Sr", 0.0104, 0.9913, 0.8825], ["O", 0.9735, 0.2974, 0.7739], ["O", 0.3232, 0.1028, 0.7994], ["O", 0.6021, 0.2624, 0.6338], ["Mg", 0.0049, 0.1474, 0.7628], ["O", 0.5109, 0.3794, 0.7665], ["O", 0.1841, 0.1863, 0.912], ["O", 0.1736, 0.3434, 0.9626], ["O", 0.2719, 0.7673, 0.7005], ["O", 0.3435, 0.585, 0.7371], ["O", 0.5901, 0.8502, 0.6999], ["Mg", 0.9867, 0.3288, 0.6109], ["Mg", 0.8426, 0.8205, 0.947], ["Mg", 0.5204, 0.1791, 0.9459], ["O", 0.3371, 0.6706, 0.5987], ["Mg", 0.6401, 0.9601, 0.9476], ["O", 0.3143, 0.8495, 0.6435], ["Mg", 0.3225, 0.2682, 0.7804], ["Mg", 0.1551, 0.4392, 0.7564]]}, "structure_after_r2scan": {"lattice_angstrom": [[9.567, 5.524, 0.0], [-9.567, 5.524, 0.0], [0.0, 0.0, 50.301]], "sites_fractional": [["Ga", 0.9994, 0.4988, 0.5586], ["Ga", 0.1581, 0.833, 0.56], ["Ga", 0.9968, 0.9987, 0.5517], ["Ga", 0.1676, 0.3337, 0.5604], ["Ga", 0.3389, 0.6703, 0.5618], ["Ga", 0.3402, 0.1768, 0.5594], ["Ga", 0.5128, 0.4991, 0.5551], ["Ga", 0.6693, 0.8351, 0.5579], ["Ga", 0.4957, 0.0035, 0.5588], ["Ga", 0.6717, 0.3506, 0.5545], ["Ga", 0.8176, 0.6512, 0.5526], ["Ga", 0.8349, 0.1719, 0.5601], ["N", 0.1701, 0.6692, 0.5472], ["N", 0.3268, 0.0016, 0.5462], ["N", 0.1673, 0.1664, 0.546], ["N", 0.34, 0.5016, 0.5475], ["N", 0.502, 0.8377, 0.5463], ["N", 0.4989, 0.3309, 0.5419], ["N", 0.6638, 0.671, 0.5422], ["N", 0.8334, 0.0068, 0.5448], ["N", 0.6679, 0.1747, 0.5469], ["N", 0.8426, 0.5022, 0.5416], ["N", 0.9889, 0.8267, 0.5446], ["N", 0.0018, 0.333, 0.5455], ["Ga", 0.1675, 0.6669, 0.5077], ["Ga", 0.3324, 0.0004, 0.5073], ["Ga", 0.1691, 0.1691, 0.5063], ["Ga", 0.3338, 0.501, 0.5075], ["Ga", 0.4992, 0.8332, 0.5073], ["Ga", 0.4992, 0.3324, 0.5045], ["Ga", 0.6656, 0.6676, 0.5044], ["Ga", 0.8317, 0.0012, 0.5058], ["Ga", 0.667, 0.1672, 0.507], ["Ga", 0.8353, 0.4996, 0.5041], ["Ga", 0.9998, 0.8318, 0.5054], ["Ga", 1.0, 0.3331, 0.507], ["N", 0.0, 0.5, 0.4934], ["N", 0.1667, 0.8333, 0.4934], ["N", 0.0, 0.0, 0.4934], ["N", 0.1667, 0.3333, 0.4934], ["N", 0.3333, 0.6667, 0.4934], ["N", 0.3333, 0.1667, 0.4934], ["N", 0.5, 0.5, 0.4934], ["N", 0.6667, 0.8333, 0.4934], ["N", 0.5, 0.0, 0.4934], ["N", 0.6667, 0.3333, 0.4934], ["N", 0.8333, 0.6667, 0.4934], ["N", 0.8333, 0.1667, 0.4934], ["Ga", 0.0, 0.5, 0.4545], ["Ga", 0.1667, 0.8333, 0.4545], ["Ga", 0.0, 0.0, 0.4545], ["Ga", 0.1667, 0.3333, 0.4545], ["Ga", 0.3333, 0.6667, 0.4545], ["Ga", 0.3333, 0.1667, 0.4545], ["Ga", 0.5, 0.5, 0.4545], ["Ga", 0.6667, 0.8333, 0.4545], ["Ga", 0.5, 0.0, 0.4545], ["Ga", 0.6667, 0.3333, 0.4545], ["Ga", 0.8333, 0.6667, 0.4545], ["Ga", 0.8333, 0.1667, 0.4545], ["N", 0.1667, 0.6667, 0.4418], ["N", 0.3333, 1.0, 0.4418], ["N", 0.1667, 0.1667, 0.4418], ["N", 0.3333, 0.5, 0.4418], ["N", 0.5, 0.8333, 0.4418], ["N", 0.5, 0.3333, 0.4418], ["N", 0.6667, 0.6667, 0.4418], ["N", 0.8333, 1.0, 0.4418], ["N", 0.6667, 0.1667, 0.4418], ["N", 0.8333, 0.5, 0.4418], ["N", 0.0, 0.8333, 0.4418], ["N", 1.0, 0.3333, 0.4418], ["Ga", 0.1667, 0.6667, 0.4029], ["Ga", 0.3333, 1.0, 0.4029], ["Ga", 0.1667, 0.1667, 0.4029], ["Ga", 0.3333, 0.5, 0.4029], ["Ga", 0.5, 0.8333, 0.4029], ["Ga", 0.5, 0.3333, 0.4029], ["Ga", 0.6667, 0.6667, 0.4029], ["Ga", 0.8333, 1.0, 0.4029], ["Ga", 0.6667, 0.1667, 0.4029], ["Ga", 0.8333, 0.5, 0.4029], ["Ga", 0.0, 0.8333, 0.4029], ["Ga", 1.0, 0.3333, 0.4029], ["N", 0.0, 0.5, 0.3902], ["N", 0.1667, 0.8333, 0.3902], ["N", 0.0, 0.0, 0.3902], ["N", 0.1667, 0.3333, 0.3902], ["N", 0.3333, 0.6667, 0.3902], ["N", 0.3333, 0.1667, 0.3902], ["N", 0.5, 0.5, 0.3902], ["N", 0.6667, 0.8333, 0.3902], ["N", 0.5, 0.0, 0.3902], ["N", 0.6667, 0.3333, 0.3902], ["N", 0.8333, 0.6667, 0.3902], ["N", 0.8333, 0.1667, 0.3902], ["Ga", 0.0, 0.5, 0.3513], ["Ga", 0.1667, 0.8333, 0.3513], ["Ga", 0.0, 0.0, 0.3513], ["Ga", 0.1667, 0.3333, 0.3513], ["Ga", 0.3333, 0.6667, 0.3513], ["Ga", 0.3333, 0.1667, 0.3513], ["Ga", 0.5, 0.5, 0.3513], ["Ga", 0.6667, 0.8333, 0.3513], ["Ga", 0.5, 0.0, 0.3513], ["Ga", 0.6667, 0.3333, 0.3513], ["Ga", 0.8333, 0.6667, 0.3513], ["Ga", 0.8333, 0.1667, 0.3513], ["N", 0.1667, 0.6667, 0.3385], ["N", 0.3333, 1.0, 0.3385], ["N", 0.1667, 0.1667, 0.3385], ["N", 0.3333, 0.5, 0.3385], ["N", 0.5, 0.8333, 0.3385], ["N", 0.5, 0.3333, 0.3385], ["N", 0.6667, 0.6667, 0.3385], ["N", 0.8333, 1.0, 0.3385], ["N", 0.6667, 0.1667, 0.3385], ["N", 0.8333, 0.5, 0.3385], ["N", 0.0, 0.8333, 0.3385], ["N", 1.0, 0.3333, 0.3385], ["H", 0.3333, 1.0, 0.3183], ["H", 0.1667, 0.1667, 0.3183], ["H", 0.3333, 0.5, 0.3183], ["H", 0.5, 0.8333, 0.3183], ["H", 0.6667, 0.6667, 0.3183], ["H", 0.6667, 0.1667, 0.3183], ["H", 0.8333, 0.5, 0.3183], ["H", 0.0, 0.8333, 0.3183], ["H", 1.0, 0.3333, 0.3183], ["Ga", 0.9965, 0.4946, 0.9983], ["Ga", 0.1657, 0.8296, 0.0067], ["Ga", 0.0033, 0.0016, 0.9969], ["Ga", 0.1666, 0.333, 0.999], ["Ga", 0.3387, 0.67, 0.9999], ["Ga", 0.3332, 0.1616, 0.9991], ["Ga", 0.5025, 0.5004, 0.0091], ["Ga", 0.6728, 0.8317, 0.9993], ["Ga", 0.5041, 0.9992, 0.9982], ["Ga", 0.6681, 0.3364, 0.9995], ["Ga", 0.837, 0.6625, 0.9998], ["Ga", 0.8316, 0.164, 0.9977], ["N", 0.1659, 0.6626, 0.013], ["N", 0.336, 0.997, 0.0126], ["N", 0.1688, 0.166, 0.0117], ["N", 0.334, 0.5003, 0.0135], ["N", 0.5062, 0.8352, 0.0125], ["N", 0.4967, 0.3293, 0.0137], ["N", 0.6715, 0.6659, 0.0137], ["N", 0.8387, 0.0002, 0.0122], ["N", 0.6663, 0.1675, 0.0121], ["N", 0.835, 0.4979, 0.0134], ["N", 0.0015, 0.8356, 0.0129], ["N", 0.9994, 0.3299, 0.0122], ["Ga", 0.1657, 0.6639, 0.0519], ["Ga", 0.3358, 0.0011, 0.0518], ["Ga", 0.1661, 0.1662, 0.0505], ["Ga", 0.3306, 0.4995, 0.0524], ["Ga", 0.5015, 0.8345, 0.051], ["Ga", 0.4999, 0.3304, 0.0525], ["Ga", 0.6698, 0.6697, 0.0525], ["Ga", 0.8349, 0.0013, 0.0506], ["Ga", 0.6675, 0.1667, 0.0506], ["Ga", 0.8339, 0.4994, 0.0514], ["Ga", 0.9987, 0.8346, 0.0518], ["Ga", 0.9988, 0.3321, 0.0507], ["N", 0.0, 0.5, 0.0644], ["N", 0.1667, 0.8333, 0.0644], ["N", 0.0, 0.0, 0.0644], ["N", 0.1667, 0.3333, 0.0644], ["N", 0.3333, 0.6667, 0.0644], ["N", 0.3333, 0.1667, 0.0644], ["N", 0.5, 0.5, 0.0644], ["N", 0.6667, 0.8333, 0.0644], ["N", 0.5, 0.0, 0.0644], ["N", 0.6667, 0.3333, 0.0644], ["N", 0.8333, 0.6667, 0.0644], ["N", 0.8333, 0.1667, 0.0644], ["Ga", 0.0, 0.5, 0.1033], ["Ga", 0.1667, 0.8333, 0.1033], ["Ga", 0.0, 0.0, 0.1033], ["Ga", 0.1667, 0.3333, 0.1033], ["Ga", 0.3333, 0.6667, 0.1033], ["Ga", 0.3333, 0.1667, 0.1033], ["Ga", 0.5, 0.5, 0.1033], ["Ga", 0.6667, 0.8333, 0.1033], ["Ga", 0.5, 0.0, 0.1033], ["Ga", 0.6667, 0.3333, 0.1033], ["Ga", 0.8333, 0.6667, 0.1033], ["Ga", 0.8333, 0.1667, 0.1033], ["N", 0.1667, 0.6667, 0.116], ["N", 0.3333, 1.0, 0.116], ["N", 0.1667, 0.1667, 0.116], ["N", 0.3333, 0.5, 0.116], ["N", 0.5, 0.8333, 0.116], ["N", 0.5, 0.3333, 0.116], ["N", 0.6667, 0.6667, 0.116], ["N", 0.8333, 1.0, 0.116], ["N", 0.6667, 0.1667, 0.116], ["N", 0.8333, 0.5, 0.116], ["N", 0.0, 0.8333, 0.116], ["N", 1.0, 0.3333, 0.116], ["Ga", 0.1667, 0.6667, 0.1549], ["Ga", 0.3333, 1.0, 0.1549], ["Ga", 0.1667, 0.1667, 0.1549], ["Ga", 0.3333, 0.5, 0.1549], ["Ga", 0.5, 0.8333, 0.1549], ["Ga", 0.5, 0.3333, 0.1549], ["Ga", 0.6667, 0.6667, 0.1549], ["Ga", 0.8333, 1.0, 0.1549], ["Ga", 0.6667, 0.1667, 0.1549], ["Ga", 0.8333, 0.5, 0.1549], ["Ga", 0.0, 0.8333, 0.1549], ["Ga", 1.0, 0.3333, 0.1549], ["N", 0.0, 0.5, 0.1676], ["N", 0.1667, 0.8333, 0.1676], ["N", 0.0, 0.0, 0.1676], ["N", 0.1667, 0.3333, 0.1676], ["N", 0.3333, 0.6667, 0.1676], ["N", 0.3333, 0.1667, 0.1676], ["N", 0.5, 0.5, 0.1676], ["N", 0.6667, 0.8333, 0.1676], ["N", 0.5, 0.0, 0.1676], ["N", 0.6667, 0.3333, 0.1676], ["N", 0.8333, 0.6667, 0.1676], ["N", 0.8333, 0.1667, 0.1676], ["Ga", 0.0, 0.5, 0.2065], ["Ga", 0.1667, 0.8333, 0.2065], ["Ga", 0.0, 0.0, 0.2065], ["Ga", 0.1667, 0.3333, 0.2065], ["Ga", 0.3333, 0.6667, 0.2065], ["Ga", 0.3333, 0.1667, 0.2065], ["Ga", 0.5, 0.5, 0.2065], ["Ga", 0.6667, 0.8333, 0.2065], ["Ga", 0.5, 0.0, 0.2065], ["Ga", 0.6667, 0.3333, 0.2065], ["Ga", 0.8333, 0.6667, 0.2065], ["Ga", 0.8333, 0.1667, 0.2065], ["N", 0.1667, 0.6667, 0.2193], ["N", 0.3333, 1.0, 0.2193], ["N", 0.1667, 0.1667, 0.2193], ["N", 0.3333, 0.5, 0.2193], ["N", 0.5, 0.8333, 0.2193], ["N", 0.5, 0.3333, 0.2193], ["N", 0.6667, 0.6667, 0.2193], ["N", 0.8333, 1.0, 0.2193], ["N", 0.6667, 0.1667, 0.2193], ["N", 0.8333, 0.5, 0.2193], ["N", 0.0, 0.8333, 0.2193], ["N", 1.0, 0.3333, 0.2193], ["H", 0.3333, 1.0, 0.2395], ["H", 0.1667, 0.1667, 0.2395], ["H", 0.3333, 0.5, 0.2395], ["H", 0.5, 0.8333, 0.2395], ["H", 0.6667, 0.6667, 0.2395], ["H", 0.6667, 0.1667, 0.2395], ["H", 0.8333, 0.5, 0.2395], ["H", 0.0, 0.8333, 0.2395], ["H", 1.0, 0.3333, 0.2395], ["O", 0.4585, 0.8841, 0.7561], ["O", 0.5915, 0.7203, 0.7911], ["Mg", 0.458, 0.8573, 0.6183], ["Sr", 0.4524, 0.4409, 0.7267], ["Mg", 0.1692, 0.5126, 0.9489], ["Mg", 0.6822, 0.9591, 0.8803], ["O", 0.6782, 0.7819, 0.8645], ["O", 0.5884, 0.8735, 0.9139], ["O", 0.0665, 0.4342, 0.6455], ["O", 0.4868, 0.0115, 0.5947], ["Mg", 0.6611, 0.3056, 0.7133], ["Mg", 0.9932, 0.8488, 0.7691], ["O", 0.2395, 0.6082, 0.7852], ["Mg", 0.812, 0.7046, 0.8734], ["Sr", 0.3302, 0.4783, 0.6274], ["O", 0.189, 0.546, 0.9113], ["Mg", 0.5801, 0.4153, 0.8898], ["Sr", 0.802, 0.8594, 0.8186], ["O", 0.2824, 0.8551, 0.8356], ["Mg", 0.9347, 0.6653, 0.8253], ["Sr", 0.4798, 0.125, 0.7571], ["Sr", 0.2797, 0.0286, 0.6209], ["Sr", 0.639, 0.6915, 0.6744], ["O", 0.4848, 0.3563, 0.8556], ["O", 0.3107, 0.3691, 0.8109], ["Sr", 0.7636, 0.8899, 0.7423], ["O", 0.7668, 0.5077, 0.8735], ["O", 0.7246, 0.2741, 0.747], ["O", 0.8071, 0.6992, 0.7553], ["Mg", 0.6667, 0.4211, 0.8382], ["Mg", 0.5657, 0.3797, 0.6099], ["Sr", 0.1997, 0.5258, 0.6911], ["O", 0.5764, 0.0408, 0.8654], ["Sr", 0.7743, 0.2671, 0.8714], ["O", 0.0001, 0.7051, 0.6599], ["Sr", 0.8347, 0.0592, 0.6835], ["Sr", 0.4855, 0.5816, 0.8336], ["Mg", 0.9021, 0.2906, 0.7362], ["Sr", 0.5099, 0.0356, 0.8211], ["Sr", 0.5173, 0.0101, 0.6783], ["O", 0.1098, 0.8361, 0.5945], ["Mg", 0.1933, 0.0423, 0.9383], ["O", 0.2282, 0.2829, 0.7503], ["Mg", 0.4475, 0.7919, 0.7212], ["O", 0.3298, 0.6665, 0.9647], ["O", 0.9371, 0.1327, 0.7268], ["Sr", 0.1165, 0.3971, 0.8184], ["O", 0.7444, 0.2265, 0.6885], ["O", 0.0183, 0.9959, 0.9601], ["O", 0.7006, 0.2756, 0.8251], ["O", 0.5734, 0.2633, 0.9109], ["O", 0.0529, 0.4897, 0.7287], ["Sr", 0.3548, 0.8116, 0.9295], ["O", 0.6852, 0.4783, 0.6941], ["Sr", 0.8988, 0.6679, 0.7156], ["Sr", 0.2721, 0.4087, 0.8875], ["Mg", 0.7806, 0.974, 0.6174], ["O", 0.7171, 0.8265, 0.5916], ["Sr", 0.8133, 0.7031, 0.6153], ["O", 0.9965, 0.4886, 0.9626], ["Sr", 0.1994, 0.6832, 0.8708], ["O", 0.1039, 0.8815, 0.7371], ["Mg", 0.3385, 0.2371, 0.8308], ["O", 0.1893, 0.0096, 0.6678], ["O", 0.643, 0.3546, 0.9647], ["O", 0.3847, 0.2438, 0.5936], ["O", 0.8552, 0.6716, 0.9647], ["O", 0.9622, 0.8186, 0.8478], ["Mg", 0.6513, 0.1379, 0.6158], ["O", 0.4499, 0.1971, 0.7111], ["O", 0.9405, 0.9862, 0.78], ["Mg", 0.1819, 0.701, 0.8107], ["O", 0.507, 0.5217, 0.9072], ["O", 0.7393, 0.5823, 0.8147], ["O", 0.2079, 0.0882, 0.8518], ["O", 0.2317, 0.9267, 0.9141], ["Mg", 0.6584, 0.5858, 0.78], ["Sr", 0.1675, 0.0844, 0.7146], ["Sr", 0.1961, 0.7398, 0.7477], ["O", 0.381, 0.4736, 0.6773], ["Sr", 0.3853, 0.0868, 0.8817], ["O", 0.9554, 0.4732, 0.5936], ["O", 0.8804, 0.1227, 0.8862], ["O", 0.8119, 0.1396, 0.9621], ["Sr", 0.9965, 0.1921, 0.9331], ["O", 0.1531, 0.3308, 0.5959], ["Sr", 0.4034, 0.3781, 0.9451], ["Mg", 0.6257, 0.723, 0.9052], ["O", 0.8269, 0.1586, 0.5976], ["O", 0.8295, 0.7787, 0.9097], ["Sr", 0.4765, 0.3224, 0.6689], ["Sr", 0.8314, 0.4026, 0.7874], ["Sr", 0.1262, 0.6584, 0.6216], ["O", 0.6349, 0.9818, 0.6377], ["Mg", 0.1689, 0.9419, 0.8254], ["O", 0.8722, 0.8528, 0.6971], ["Mg", 0.2004, 0.834, 0.6734], ["Mg", 0.9847, 0.8795, 0.6656], ["Sr", 0.8291, 0.5031, 0.935], ["O", 0.3483, 0.1516, 0.9631], ["O", 0.5086, 0.0013, 0.9614], ["O", 0.0711, 0.7861, 0.7966], ["Sr", 0.8355, 0.4241, 0.6609], ["O", 0.6747, 0.5002, 0.5795], ["O", 0.8628, 0.9021, 0.6416], ["O", 0.0151, 0.5462, 0.8279], ["O", 0.6905, 0.8244, 0.9638], ["Mg", 0.4331, 0.7082, 0.773], ["O", 0.5798, 0.528, 0.6326], ["O", 0.2766, 0.5472, 0.852], ["Sr", 0.028, 0.0035, 0.883], ["O", 0.9975, 0.3162, 0.7739], ["O", 0.3515, 0.126, 0.7998], ["O", 0.6165, 0.2724, 0.6332], ["Mg", 0.0299, 0.1663, 0.7628], ["O", 0.5359, 0.3986, 0.7664], ["O", 0.2056, 0.1934, 0.9147], ["O", 0.1854, 0.3537, 0.963], ["O", 0.2936, 0.7838, 0.7003], ["O", 0.3698, 0.6044, 0.7371], ["O", 0.6113, 0.871, 0.6997], ["Mg", 0.9968, 0.3372, 0.6111], ["Mg", 0.8503, 0.8204, 0.9474], ["Mg", 0.5299, 0.1785, 0.9466], ["O", 0.3485, 0.6783, 0.5986], ["Mg", 0.6585, 0.9657, 0.948], ["O", 0.325, 0.8586, 0.6433], ["Mg", 0.3485, 0.2906, 0.7807], ["Mg", 0.181, 0.458, 0.756]]}, "definitions": "The barrier for holes is the channel's valence edge less the insulator's, and that for electrons is the insulator's conduction edge less the channel's. By our own rule, the glass's valence edge passes over one filled level for every 20 anions, which in oxides usually puts it 0.2 to 0.7 eV under the highest, and with nitrogen can put it further. Its conduction edge passes over up to as many empty levels that are spread over fewer than ten atoms.", "run_times": ["r²SCAN and HSE06 on the channel's crystal (4 atoms): 11 s on 16 vCPUs (Intel Xeon).", "melt, quench and vibrations of the glass with PET-MAD, 6 runs (116 atoms): 2,060 to 2,735 s each on 4 vCPUs (AMD EPYC).", "r²SCAN relaxation of the glass in the DFT code, 6 runs (116 atoms): 131 to 851 s each on 16 vCPUs (AMD EPYC).", "levels of the glass in the DFT code, once with HSE06 and twice with dielectric-dependent PBE0, 6 runs (116 atoms): 345 to 571 s each on 16 vCPUs (AMD EPYC, Intel Xeon).", "melt and quench of the insulator on the channel with PET-MAD, 10 runs (297 atoms): 733 to 1,614 s each on 16 vCPUs (AMD EPYC, Intel Xeon).", "r²SCAN relaxation of the stack in the DFT code, 10 runs (387 atoms): 489 to 1,126 s each on 16 vCPUs (AMD EPYC, Intel Xeon)."]}